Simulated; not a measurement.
{"formula": "Ba3Ga3TaSi2O14", "space_group": "P321", "property": "Pockels effect", "method": {"name": "r²SCAN perturbation theory for χ⁽²⁾, the Raman tensors, the Born charges and the vibrations at Γ, in a clamped cell at 0 K and at low optical frequency", "program": "The DFT code, with our own scripts for combining those by Veithen, Gonze and Ghosez's formula", "known_error": "In our tests on ten bulk crystals with gaps over 1.5 eV in r²SCAN, a main entry was typically 16% from the measured one and 0.6 to 1.3 times it, but three or four times off against films of AlN and GaN, and other entries were rougher."}, "notes": ["r is in Voigt's notation, with x along a and z along c. Symmetry gives the entries that aren't listed, and all change sign in the inverted crystal.", "Each largest value is over all polarisations of the light and directions of the field. The field's sense, which isn't given, is the one that makes r positive, and its parts' signs follow that.", "A field E changes the refractive index n by −n³rE/2.", "A direction in square brackets is a lattice vector's.", "The values leave out spin–orbit coupling.", "The remaining notes are on the crystal's structure and ground state.", "In a wide-gap oxide of Ti, V, Nb, Ta, Mo or W, the gap in r²SCAN is typically 0 to 15% below the measured edge of absorption, by our tests."], "structure": {"cell": {"a": 8.538, "c": 5.195}, "sites": [["Ba", "3e", 0.4311, 0, 0], ["Ga", "3f", 0.7441, 0, 0.5], ["Ta", "1a", 0, 0, 0], ["Si", "2d", "1/3", "2/3", 0.4808], ["O", "2d", "1/3", "2/3", 0.7878], ["O", "6g", 0.1074, 0.2171, 0.7741], ["O", "6g", 0.176, 0.7014, 0.3553]], "relaxed_in": "r²SCAN", "starting_structure": "a measured one from the Crystallography Open Database"}, "values": {"largest_r_pm_per_V": 1.11, "largest_n3r_pm_per_V": 6.55, "largest_n3r_over_the_permittivity_along_the_field_pm_per_V": 0.57, "of_the_largest_r": {"light_polarised": "along [1 −1 −1]", "field": "along [110]", "electrons_part_pm_per_V": 0.37, "ions_part_pm_per_V": 0.74, "clamped_permittivity_along_the_field": 11.4, "vibrations_that_give_most": [{"frequency_cm-1": 407, "part_pm_per_V": 0.32, "kinetic_energy": "97% on O"}, {"frequency_cm-1": 176, "part_pm_per_V": 0.27, "kinetic_energy": "46% on O and 41% on Ga"}]}, "r_pm_per_V": {"r11": 1.0, "r41": 0.35}, "electrons_parts_pm_per_V": {"r11": 0.41, "r41": 0.0}, "ions_parts_pm_per_V": {"r11": 0.59, "r41": 0.35}, "refractive_indices_for_light_polarised": {"across c": 1.804, "along c": 1.849}}, "ground_state": {"method": "r²SCAN", "program": "dft", "energy_above_hull_meV_per_atom": 0, "magnetic_order": "none"}, "notes_on_the_results": {"notes": ["The electrons' response keeps r²SCAN's own gap, which is about 4.5 eV on its k-mesh, though a mesh can miss the band edges. The cell is clamped, as above its acoustic resonances, so the part that a piezoelectric strain adds is left out.", "The product n³r is largest for about the same light and field as r.", "The ratio of n³r to the clamped permittivity along the field is largest for about the same light and field as r."]}, "run_times": {"this_property": ["r²SCAN DFPT Raman tensors and χ⁽²⁾ with their ground state (23 atoms, 12 k-points, 36-point k-mesh for the density and further k-points of its own for the field's response): 84 s on 16 vCPUs (AMD EPYC).", "r²SCAN DFPT Γ-point phonons, permittivity and Born charges with their ground state (23 atoms, 36 k-points, further k-points of its own for the field's response): 76 s on 16 vCPUs (AMD EPYC).", "Together these used 43 vCPU-minutes."]}}